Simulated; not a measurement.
{"formula": "Ag7AlF12", "space_group": "P-1", "property": "band gap and magnetic moments under pressure", "method": {"name": "r²SCAN, from cells of slightly less and more volume with the shape and atoms relaxed, at 0 K", "program": "dft", "known_error": "In our tests of r²SCAN on nine mostly stiff crystals without moments, the gap's dE/d ln V was on average 1.0 eV from the measured one and its dE/dP 7 meV per GPa, though a soft crystal's error per GPa can be many times that, and those tests say nothing of a magnet's slopes."}, "notes": ["The remaining notes are on the crystal's structure and ground state.", "r²SCAN can choose the wrong magnetic order, or give one to a crystal that really has none."], "caution": "Some of these results are doubtful; see the notes after them.", "values": {"gap_slope_with_pressure_meV_per_GPa": 24.0, "gap_slope_with_log_volume_eV": -1.0, "least_direct_gap_slope_with_log_volume_eV": -0.52, "log_moment_slope_with_log_volume": -0.66, "hydrostatic_bulk_modulus_GPa": 41.5}, "structure": {"cell": {"a": 5.931, "b": 6.914, "c": 8.075, "alpha": 105.81, "beta": 100.43, "gamma": 114.91}, "sites": [["Ag", "1a", 0, 0, 0], ["Ag", "2i", 0.2128, 0.4939, 0.8612], ["Ag", "2i", 0.2727, 0.4972, 0.3953], ["Ag", "2i", 0.4909, 0.9732, 0.7507], ["Al", "1b", 0, 0, 0.5], ["F", "2i", 0.028, 0.7476, 0.5017], ["F", "2i", 0.1639, 0.1422, 0.7472], ["F", "2i", 0.196, 0.6566, 0.1779], ["F", "2i", 0.1985, 0.8097, 0.8923], ["F", "2i", 0.3179, 0.1313, 0.4716], ["F", "2i", 0.4012, 0.3308, 0.1473]], "relaxed_in": "r²SCAN", "starting_structure": "a calculated one from the Alexandria database"}, "ground_state": {"method": "r²SCAN", "program": "dft", "energy_above_hull_meV_per_atom": 18, "band_gap_eV": 0.35, "magnetic_order": "antiferromagnetic"}, "notes_on_the_results": {"notes": ["With 1% less and more volume (steps of 0.01 in ln V), and the shape and atoms relaxed, in the same magnetic order, the pressure changes by +0.44 and −0.39 GPa, which is a bulk modulus of 41.5 GPa. Each 1% of volume changes a by 0.29%, b by 0.60% and c by 0.30%, and the angles too.", "The r²SCAN gap changes by +10 meV when squeezed and by −10 meV when stretched, so dE/d ln V is −1.00 eV and dE/dP is 24.0 meV per GPa.", "The least direct gap changes by +6 meV when squeezed and by −4 meV when stretched, so its dE/d ln V is −0.52 eV and its dE/dP is 12.6 meV per GPa.", "The integral of the spin density's size, which is 0.09 μB per atom, changes by +0.82% when squeezed and by −0.51% when stretched, so d ln m/d ln V is −0.66.", "A slope of under 1 eV in the volume is within the method's error, so even its sign is unsure.", "The remaining notes are on the crystal's structure and ground state.", "The crystal's relaxation began in space group R-3 with 20 atoms in the primitive cell, and didn't keep that symmetry.", "Without a U, the gap in r²SCAN of a compound with moments on an open d shell can be several times too narrow."]}, "run_times": {"this_property": ["r²SCAN relaxation in a fixed cell, 11 runs (40 atoms, 80 k-points, spin-polarised): from 70 s (2 steps) to 3.4 min (7 steps) on 16 vCPUs (AMD EPYC), summing to 24 min.", "r²SCAN single point with band energies, 3 runs (40 atoms, 80 k-points, spin-polarised): from 82 s to 1.7 min (both of those: bands at 49 k-points) on 16 vCPUs (AMD EPYC), summing to 4.5 min.", "Together these used 7.7 vCPU-hours."]}}